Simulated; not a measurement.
{"formula": "C13H10F3N3O2", "space_group": "P-1", "property": "orbital make-up of the electronic states", "method": {"name": "r²SCAN+rVV10, with Löwdin's projections of the states", "program": "our DFT code", "known_error": "In our tests on 61 crystals, our DFT code and VASP agreed within 0.05 eV on a centre and 1 point on a share nine times in ten, but another choice of orbitals often changes a share by 10 to 60% of itself, and typically moves a centre by 0.1 eV, or by 0.3 for an early metal's d and 0.7 for a metal's p."}, "notes": ["Our DFT code projects the states on free atoms' orbitals, made orthogonal by Löwdin's method, and our own script averages over energy, so counts and shares are approximate.", "A shell's centre is the mean energy of the middle 80% of its filled states, over all its element's atoms, and its marks are the means around their 10% and 90% points. Its count includes its share of the bonds, so a formally empty shell has one too.", "Energies are from the valence-band top, and states are counted down to −12 eV. A shell may have gaps between its marks, so its centre is a mean and needn't be a level. Weight in a distant band can pull a mark far out, and the centre too.", "The shares of the highest filled and the lowest empty state are means over any states that are degenerate with them. Those within 0.3 eV can differ, since a flatter band nearby can outweigh that state.", "The rest of the states lies in shells that aren't named, such as most elements' outer s, or in no orbital, as between the atoms.", "The remaining notes are on the crystal's structure and ground state.", "In a crystal of molecules, the gap in r²SCAN+rVV10 was typically 35 to 45% narrower than by G₀W₀ in our tests."], "caution": "Some of these results are doubtful; see the notes after them.", "values": {"filled_shells": {"C 2p": {"electrons_per_atom": 2.6, "centre_eV": -5.25, "lower_mark_eV": -9.8, "upper_mark_eV": -1.1}, "H 1s": {"electrons_per_atom": 0.6, "centre_eV": -6.4, "lower_mark_eV": -10.2, "upper_mark_eV": -3.0}, "O 2p": {"electrons_per_atom": 4.8, "centre_eV": -3.71, "lower_mark_eV": -7.7, "upper_mark_eV": -1.2}, "N 2p": {"electrons_per_atom": 3.4, "centre_eV": -4.49, "lower_mark_eV": -10.2, "upper_mark_eV": -0.5}, "F 2p": {"electrons_per_atom": 5.2, "centre_eV": -6.23, "lower_mark_eV": -9.4, "upper_mark_eV": -3.5}}, "shares_within_0.3_eV_of_the_valence_band_top_percent": {"C 2p": 49, "N 2p": 34, "O 2p": 8, "F 2p": 7, "the rest": 3}, "shares_within_0.3_eV_of_the_conduction_band_bottom_percent": {"C 2p": 68, "N 2p": 19, "O 2p": 8, "F 2p": 2, "the rest": 3}, "shares_of_the_highest_filled_state_percent": {"C 2p": 51, "N 2p": 32, "F 2p": 8, "O 2p": 7, "the rest": 1}, "shares_of_the_lowest_empty_state_percent": {"C 2p": 69, "N 2p": 18, "O 2p": 8, "F 2p": 1, "H 1s": 1, "the rest": 3}}, "structure": {"cell": {"a": 4.948, "b": 6.144, "c": 20.158, "alpha": 84.24, "beta": 84.18, "gamma": 77.35}, "sites": [["C", "2i", 0.0237, 0.1575, 0.0708], ["C", "2i", 0.0845, 0.4476, 0.1352], ["C", "2i", 0.0907, 0.2593, 0.5903], ["C", "2i", 0.1151, 0.3202, 0.3694], ["C", "2i", 0.1191, 0.5504, 0.6592], ["C", "2i", 0.1384, 0.4142, 0.8956], ["C", "2i", 0.1457, 0.6075, 0.4361], ["C", "2i", 0.1675, 0.2277, 0.1175], ["C", "2i", 0.2216, 0.3354, 0.6373], ["C", "2i", 0.2217, 0.5454, 0.1839], ["C", "2i", 0.25, 0.3938, 0.4168], ["C", "2i", 0.2517, 0.6375, 0.7086], ["C", "2i", 0.2708, 0.501, 0.9409], ["H", "2i", 0.0888, -0.0118, 0.0553], ["H", "2i", 0.2085, 0.2414, 0.8842], ["H", "2i", 0.1827, 0.8135, 0.7181], ["H", "2i", 0.1898, 0.1207, 0.7895], ["H", "2i", 0.34, 0.1103, 0.1385], ["H", "2i", 0.4046, 0.2293, 0.6573], ["H", "2i", 0.4325, 0.2889, 0.4372], ["H", "2i", 0.4461, 0.3953, 0.9649], ["H", "2i", 0.4835, 0.2342, 0.2119], ["H", "2i", 0.51, 0.8378, 0.229], ["O", "2i", 0.1557, 0.7467, 0.1933], ["O", "2i", 0.3832, 0.0453, 0.7791], ["N", "2i", 0.1932, 0.7119, 0.958], ["N", "2i", 0.4239, 0.4046, 0.2173], ["N", "2i", 0.4505, 0.5061, 0.7387], ["F", "2i", 0.1901, 0.0561, 0.568], ["F", "2i", 0.2221, 0.1151, 0.3486], ["F", "2i", 0.2695, 0.6903, 0.4807]], "relaxed_in": "r²SCAN+rVV10", "starting_structure": "a measured one from the Crystallography Open Database"}, "ground_state": {"method": "r²SCAN+rVV10", "program": "our DFT code", "energy_above_hull_meV_per_atom": 330, "magnetic_order": "none"}, "notes_on_the_results": {"notes": ["What a shell has below the lowest energy that is counted, as in the 2s bands of N, O and F, is left out, so its count can be short. That limit may run through a band here, so the marks and centres of H 1s and N 2p may depend on it.", "The remaining notes are on the crystal's structure and ground state.", "Its volume ends 9% smaller than in the measured structure from which it began. The calculation leaves out thermal and zero-point expansion."]}, "run_times": {"this_property": ["Our DFT code, r²SCAN+rVV10 single point with density of states (62 atoms, 75 k-points, 360-point k-mesh for the density of states): 2.3 min on 16 vCPUs (AMD EPYC)."]}}